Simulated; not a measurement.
{"formula": "TlSrSmBr6", "space_group": "P-31c", "property": "refractive index and optical absorption", "method": {"name": "r²SCAN+rVV10 by independent particles, moved to HSE06's gap, without excitons, local fields, phonons or spin–orbit coupling", "program": "our DFT code", "known_error": "We have no test with 4f electrons held in the core, and in our tests on 54 other crystals with direct gaps over 1.2 eV, it missed the refractive index measured below the gap by 3% on average."}, "notes": ["If p, d or f levels of Tl form a band edge, spin–orbit coupling mixes them, which can shrink the spread between polarisations. The 4f electrons of Sm are held in the core, so every transition from or to them is missing, and the real crystal can absorb light below these onsets.", "The onsets share the error of HSE06's gap. In our tests on ten halides of Tl or Pb, HSE06 without spin–orbit coupling missed the measured gap by 0.3 eV on average, either way.", "In our tests on five halides of Tl or Pb, HSE06's gap with the coupling was 0.4 to 1.0 eV narrower than the measured one.", "The remaining notes are on the crystal's structure and ground state.", "Sm is calculated as trivalent, with its 4f electrons held in the core, so their moment and levels are left out. Its PAW file is pslibrary's, regenerated with an added f projector that was set by agreement with VASP.", "Sm's empty 4f level may really lie below the conduction band, and narrow the gap.", "The gap in r²SCAN+rVV10 is usually too narrow, unless a real 4f level lies inside it.", "With spin–orbit coupling a gap in r²SCAN+rVV10 is usually too narrow, so it needn't be nearer the real one than the gap without.", "The ground state's values with spin–orbit coupling are our DFT code's without it, plus the changes that VASP finds in r²SCAN, since our DFT code can't add it with our PAW files that hold 4f electrons in the core."], "caution": "Some of these results are doubtful; see the notes after them.", "structure": {"cell": {"a": 7.667, "c": 13.381}, "sites": [["Tl", "2b", 0, 0, 0], ["Sr", "2c", "1/3", "2/3", 0.25], ["Sm", "2d", "2/3", "1/3", 0.25], ["Br", "12i", 0.0178, 0.375, 0.6269]], "relaxed_in": "r²SCAN+rVV10", "starting_structure": "a calculated one from the Alexandria database"}, "values": {"refractive_index_at_long_wavelengths": 1.85, "electronic_permittivity": 3.42, "refractive_index_at_589_nm": 1.9, "refractive_index_at_589_nm_by_polarisation": {"across c": 1.91, "along c": 1.88}, "birefringence_at_long_wavelengths": 0.021, "birefringence_at_589_nm": 0.022, "abbe_number": 24, "onset_of_direct_absorption_at_1_per_μm_eV": 4.73, "onset_above_band_gap_eV": 0.28, "onset_of_direct_absorption_at_10_per_μm_eV": 4.92, "direct_absorption_at_589_nm_per_μm": 0, "efficiency_of_an_ideal_solar_cell_0.5_μm_thick_by_direct_absorption_percent": 0.0}, "ground_state": {"method": "r²SCAN+rVV10", "program": "our DFT code", "energy_above_hull_meV_per_atom": 65, "magnetic_order_without_4f_moments": "none"}, "notes_on_the_results": {"notes": ["Every transition is moved up by 0.57 eV, which makes the least direct gap 4.66 eV, as in HSE06. The band gap in HSE06 is 4.45 eV, and without phonons nothing is absorbed between the two.", "The transition across r²SCAN+rVV10's least direct gap, at Γ, is allowed: its Kane energy 2|p|²/m is 1.00 eV, as a mean over polarisations (1.3 across c and 0.47 along c). That is summed over the 3 transitions within about 0.03 eV of the lowest.", "Some polarisation reaches 1 per μm at 4.70 eV, and at 4.80 eV all of them do, a spread of 0.10 eV. By axis, it is first reached at 4.70 eV across c and 4.80 eV along c.", "Up to 12 eV, the mean ε₂, smoothed by 0.1 eV, has peaks of 2.5 at 5.1 eV, 5.0 at 5.9 eV, 4.1 at 7.9 eV and 3.6 at 9.1 eV.", "Spin–orbit coupling, which is left out, narrows the least direct gap by an estimated 0.26 eV, and may move the onsets by as much.", "The remaining notes are on the crystal's structure and ground state.", "The ground state's band edges weren't searched for again with spin–orbit coupling, so its gap with that may be too wide."]}, "run_times": {"this_property": ["Our DFT code, HSE06 single point with band energies (18 atoms, 12 k-points, bands at 2 k-points): 2.1 min on 16 vCPUs (Intel Xeon).", "Our DFT code, r²SCAN+rVV10 single point with independent-particle optics (18 atoms, 48 k-points, 211 bands, k·p interpolation between the k-points): 2.5 min on 4 vCPUs (Intel Xeon).", "Our DFT code, r²SCAN+rVV10 single point with independent-particle optics (18 atoms, 48 k-points, 1 k-point for the optics, 73 empty bands): 42 s on 4 vCPUs (Intel Xeon).", "Together these used 47 vCPU-minutes."]}}